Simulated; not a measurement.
{"reaction": "GaH2Cl → GaHCl + H", "what": "Loss of H from chlorodihydridogallium as a radical, in the gas", "about": "Each species is calculated as one uncharged molecule in vacuum, in its lowest form found, whatever its form in a real solid, liquid or vapour. Molecules are chosen to fill series, and some have never been made.", "series": ["Loss of H from MH2Cl as a radical, in the gas", "Loss of X from GaClX2 as a radical, in the gas", "Loss of H from GaH2Z as a radical, in the gas", "Loss of H from GaHₙCl₃₋ₙ as a radical, in the gas"], "method": {"program": "The DFT code, in Gaussian basis sets, with all electrons and scalar relativity (X2C).", "structures": "Shapes, conformers and spins were searched with the learned potential OrbMol-v2. The lowest few of each spin were then relaxed in PBE0-D3(BJ), which also gave the harmonic vibrations. That used x2c-TZVPPall on C and H, and the energies' basis on other atoms.", "energies": "Single points on those structures, each with a search for lower electronic states, in x2c-TZVPPall (quadruple zeta from K on) with added diffuse functions, and with no counterpoise correction. Open shells are unrestricted, and so is a singlet where that lowers it. Each species has the spin that is lowest in ωB97M-V, which is the main method. ωB97M(2) is a double hybrid.", "CCSD(T)": "On restricted Hartree–Fock orbitals, in x2c-TZVPPall, plus MP2's change on going to x2c-QZVPPall with added diffuse functions. Hf to Hg instead have cc-pwCVTZ-PP and cc-pwCVQZ-PP, with core potentials. The valence is correlated, with any shells just under it, and the rest is frozen. It isn't extrapolated to a complete basis.", "thermal_terms": "An ideal gas at 1 bar, of rigid rotors with PBE0-D3(BJ)'s unscaled harmonic vibrations. The entropy of modes under about 100 cm⁻¹ is damped by Grimme's formula. Only one conformer counts, so entropies and free energies of floppy molecules are rough. All the methods share these terms, and the spin–orbit shift.", "charges_and_bond_orders": "Intrinsic charges and spin populations come from the DFT code's own form of intrinsic atomic orbitals, and bond orders are Wiberg–Mayer indices in similar orbitals.", "spin_orbit_coupling": "Only degenerate radicals' first-order lowering is counted, from their PBE0 orbitals, or for a free atom from the DFT code's built-in PBE atom."}, "check_against_measurements": "This reaction counts as unchecked, as the check had too few cases like it. On 36 measured main-group bond enthalpies (nearly all to H, halogens or alkyls, and none of them to Ga or In), ωB97M-V is off by a mean of 10 kJ/mol (3.1%), and passes the marks that were set beforehand.", "check_of_the_search": "Of 139 random reactions that were searched again, with 2.5 times the effort and other random starts, 0 of 263 species and 2 of 32 saddles came out over 4 kJ/mol lower. The largest fall in a barrier was 41 kJ/mol (13%). The reaction enthalpies moved by a mean of 0.1 kJ/mol (0.04%). That leaves out 1 whose repeat hadn't ended.", "products_less_reactants": {"enthalpy_at_298_K_kJ_per_mol": {"ωB97M-V": 327.3, "PBE0-D3(BJ)": 313.9, "r²SCAN-D4": 316.5, "ωB97M(2)": 330.1, "CCSD(T)": 333.5}, "agreement": "The 5 values agree on its sign. They span 20 kJ/mol, or 6% of ωB97M-V's.", "its_parts_kJ_per_mol": {"ωB97M-V electronic energy": 343.9, "spin–orbit shift": 0.0, "PBE0-D3(BJ) zero-point energy": -22.2, "heating to 298 K": 5.6}, "PBE0-D3(BJ)_entropy_at_298_K_J_per_mol_K": 121, "ωB97M-V_Gibbs_energy_at_1_bar_kJ_per_mol": {"298 K": 291, "500 K": 266, "700 K": 241}, "D3(BJ)_dispersion's_part_of_PBE0's_value_kJ_per_mol": 0.8}, "the_broken_bond_in_PBE0-D3(BJ)": {"ligand": "H", "distances_Å": {"Ga–H": 1.54}, "bond_order": 0.92, "relaxed_force_constant_N_per_m": 241, "ligand's_intrinsic_charge_e": -0.15, "ligand's_Bader_charge_e": -0.35, "electronic_energy_to_part_the_unrelaxed_fragments_kJ_per_mol": 331, "their_relaxation_afterwards_kJ_per_mol": {"the rest": -2, "the ligand": 0}}, "ceilings_on_the_rate": {"method": "A rough ceiling, as no path was searched: the equilibrium constant, times the rate at which the two products would rejoin if every collision of hard spheres 5 Å across did so, and at most kT/h. A barrier to rejoining, a change of spin or the need to line up makes the real rate lower, perhaps by powers of ten. It's the forward rate alone, in the high-pressure limit, so a small molecule at a reactor's pressure can be far slower, and a surface far faster. The rates aren't checked against measurements, and an error of 10 kJ/mol changes one 8-fold at 300 °C. The methods share their entropies, whose error can be tenfold too, and isn't in the spread.", "200 °C": {"log10_of_the_rate_per_s": {"ωB97M-V": -19.2, "PBE0-D3(BJ)": -17.7, "r²SCAN-D4": -18.0, "ωB97M(2)": -19.5, "CCSD(T)": -19.9}, "spread_across_methods_in_powers_of_ten": 2.2, "in_ωB97M-V": {"set_by": "the products' parting", "ΔH_kJ_per_mol": 329, "log10_of_the_prefactor_of_exp(−ΔH/RT)_per_s": 17.2}}, "300 °C": {"log10_of_the_rate_per_s": {"ωB97M-V": -12.9, "PBE0-D3(BJ)": -11.7, "r²SCAN-D4": -11.9, "ωB97M(2)": -13.1, "CCSD(T)": -13.4}, "spread_across_methods_in_powers_of_ten": 1.8, "in_ωB97M-V": {"set_by": "the products' parting", "ΔH_kJ_per_mol": 330, "log10_of_the_prefactor_of_exp(−ΔH/RT)_per_s": 17.2}}, "400 °C": {"log10_of_the_rate_per_s": {"ωB97M-V": -8.4, "PBE0-D3(BJ)": -7.4, "r²SCAN-D4": -7.6, "ωB97M(2)": -8.7, "CCSD(T)": -8.9}, "spread_across_methods_in_powers_of_ten": 1.5, "in_ωB97M-V": {"set_by": "the products' parting", "ΔH_kJ_per_mol": 331, "log10_of_the_prefactor_of_exp(−ΔH/RT)_per_s": 17.2}}}, "species": [{"species": "GaH2Cl", "name": "chlorodihydridogallium", "formula": "H2ClGa", "spin": "singlet", "starts_relaxed": {"by the learned potential": 16, "by DFT, until clearly higher": 3}, "in_PBE0-D3(BJ)": {"bonds_to_the_centre": [{"ligand": "H", "count": 2, "distances_Å": {"Ga–H": 1.54}, "bond_order": 0.92, "relaxed_force_constant_N_per_m": 241, "ligand's_intrinsic_charge_e": -0.15}, {"ligand": "Cl", "count": 1, "distances_Å": {"Ga–Cl": 2.142}, "bond_order": 1.0, "relaxed_force_constant_N_per_m": 233, "ligand's_intrinsic_charge_e": -0.34}], "angles_degrees": {"Cl–Ga–H": [115], "H–Ga–H": [130]}, "centre's_charge_e": {"intrinsic": 0.64, "Bader": 1.31}, "dipole_moment_D": 2.05, "highest_filled_level_eV": -8.45, "orbital_gap_eV": 6.61, "zero_point_energy_kJ_per_mol": 38.0, "entropy_at_298_K_J_per_mol_K": 264, "strongest_harmonic_infrared_bands_[cm⁻¹,km/mol]": [[410, 69], [623, 80], [736, 139], [2035, 56], [2045, 180]], "atoms_Å": "Ga 0.000 0.000 0.000; H 0.385 -1.043 -1.066; H -0.061 1.537 -0.085; Cl -0.537 -0.818 1.906"}}, {"species": "GaHCl", "name": "chlorohydridogallium", "formula": "HClGa", "spin": "doublet", "⟨S²⟩_in_ωB97M-V": 0.754, "starts_relaxed": {"by the learned potential": 8, "by DFT, until clearly higher": 3}, "in_PBE0-D3(BJ)": {"bonds_to_the_centre": [{"ligand": "H", "count": 1, "distances_Å": {"Ga–H": 1.592}, "bond_order": 0.91, "relaxed_force_constant_N_per_m": 176, "ligand's_intrinsic_charge_e": -0.12}, {"ligand": "Cl", "count": 1, "distances_Å": {"Ga–Cl": 2.163}, "bond_order": 1.06, "relaxed_force_constant_N_per_m": 209, "ligand's_intrinsic_charge_e": -0.33}], "angles_degrees": {"Cl–Ga–H": [116]}, "centre's_charge_e": {"intrinsic": 0.45, "Bader": 0.91}, "centre's_intrinsic_spin_population": 0.72, "dipole_moment_D": 2.05, "highest_filled_level_eV": -6.38, "orbital_gap_eV": 3.18, "zero_point_energy_kJ_per_mol": 15.8, "entropy_at_298_K_J_per_mol_K": 270, "strongest_harmonic_infrared_bands_[cm⁻¹,km/mol]": [[388, 66], [517, 34], [1736, 134]], "atoms_Å": "Ga 0.000 0.000 0.000; H 0.786 0.329 -1.345; Cl 1.001 -1.347 1.364"}}, {"species": "H", "name": "hydrogen atom", "formula": "H", "smiles": "[H]", "spin": "doublet", "⟨S²⟩_in_ωB97M-V": 0.75}], "run_times": ["search over shapes, conformers and spins, with the learned potential OrbMol-v2, 2 runs (3 to 4 atoms): 11 s each on 4 vCPUs (AMD EPYC, Intel Xeon).", "PBE0-D3(BJ) relaxations and vibrations, in the DFT code, 3 runs (1 to 4 atoms): 4 to 77 s each on 4 vCPUs (AMD EPYC, Intel Xeon).", "single points in four functionals, with PBE0's charges and bond orders, in the DFT code, 3 runs (1 to 4 atoms): 7 to 28 s each on 4 vCPUs (AMD EPYC, Intel Xeon).", "CCSD(T) in a triple-zeta basis, and MP2 in a quadruple-zeta one, in the DFT code, 3 runs (1 to 4 atoms): 2 to 13 s each on 4 vCPUs (AMD EPYC).", "PBE0-D3(BJ) single points of the two unrelaxed fragments, in the DFT code (3 atoms): 5 s on 4 vCPUs (AMD EPYC)."]}